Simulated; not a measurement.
{"formula": "Na3MoO4Cl", "space_group": "P4/nmm", "property": "relaxed structure and ground state", "method": {"name": "PBE+D3", "program": "dft", "in_general": "The crystal is relaxed with density functional theory in a plane-wave PAW code, using PBE+D3, with spin. That is PBE, a GGA functional, with the D3(BJ) correction for dispersion forces. DFT starts from a learned potential's guess (PET-MAD or PET-OMat) where that lies near the starting structure, and from the starting structure too where the guess goes far. A few collinear magnetic orders are tried wherever a moment survives, and the relaxation keeps the starting symmetry unless such an order lowers it. All this is at 0 K, for perfectly ordered crystals, without zero-point energy, spin–orbit coupling or a Hubbard U."}, "values": {"volume_Å3_per_atom": 16.47, "density_g_per_cm3": 2.96, "formation_energy_eV_per_atom": -2.077, "band_gap_eV": 4.31, "least_direct_gap_eV": 4.34, "magnetic_order": "none"}, "structure": {"origin_choice": 2, "cell": {"a": 7.476, "c": 5.305}, "sites": [["Na", "2c", 0.25, 0.25, 0.359], ["Na", "4d", 0, 0, 0], ["Mo", "2b", 0.75, 0.25, 0.5], ["O", "8i", 0.25, 0.5599, 0.2982], ["Cl", "2c", 0.25, 0.25, 0.8423]], "relaxed_in": "PBE+D3", "starting_structure": "a measured one from the Crystallography Open Database", "before_relaxation": {"space_group": "P4/nmm", "origin_choice": 2, "cell": {"a": 7.494, "c": 5.341}, "sites": [["Na", "2c", 0.25, 0.25, 0.3642], ["Na", "4d", 0, 0, 0], ["Mo", "2b", 0.75, 0.25, 0.5], ["O", "8i", 0.25, 0.5616, 0.3025], ["Cl", "2c", 0.25, 0.25, 0.8478]]}}, "measured": ["Measured at an unlisted temperature: a = 7.494 Å and c = 5.341 Å (Han et al., Journal of Solid State Chemistry, 2016; COD 1561543). The relaxed volume is 1.1% smaller. In the measured cell, the relaxed fractional coordinates put every atom within 0.03 Å of its measured place."], "notes_on_the_results": {"notes": ["Relaxed Na₃MoO₄Cl: space group P4/nmm, 18 atoms in the primitive cell, 16.47 Å³ per atom, 2.96 g/cm³", "Neighbours: Na1 has 4 O at 2.34 Å and 2 Cl at 2.56 and 2.74 Å [NaO₄Cl₂ octahedron, angles 82 to 98°]. Na2 has 4 O at 2.49 Å and 2 Cl at 2.77 Å [NaO₄Cl₂ octahedron, angles 79 to 101°]. Mo has 4 O at 1.78 Å [MoO₄ tetrahedron]. O has 1 Mo at 1.78 Å and 3 Na (1 at 2.34 and 2 at 2.49 Å). Cl has 6 Na (1 at 2.56, 1 at 2.74 and 4 at 2.77 Å). The shortest Na–Na distance is 3.26 Å and Na–Mo 3.74 Å.", "Formation energy: −2.077 eV per atom, from bcc Na (space group Im-3m), bcc Mo (space group Im-3m), O₂ molecules and Cl₂ molecules.", "Magnetism: no moments survive from a start with parallel spins.", "Band gap (PBE+D3): 4.31 eV, indirect, from Z to Γ. The least direct gap is 4.34 eV, at Γ."]}, "run_times": {"this_calculation": ["PBE+D3 single point, 2 runs (18 atoms): 7 s (175 k-points) and 9 s (45 k-points, spin-polarised) on 4 vCPUs (AMD EPYC).", "PBE+D3 relaxation (18 atoms, 45 k-points, 5 steps): 8 s on 4 vCPUs (AMD EPYC).", "PBE+D3 single point with band energies, 2 runs (18 atoms, 45 k-points): 6 s (bands at 23 k-points) and 8 s (bands at 44 k-points) on 4 vCPUs (AMD EPYC).", "s-dftd3, D3 dispersion energies at several volumes (18 atoms): 1 s on 4 vCPUs (AMD EPYC).", "Together these used 2.6 vCPU-minutes."]}}